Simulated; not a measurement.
{"formula": "RbBaF6", "space_group": "Pm-3", "property": "electric field gradients and quadrupole couplings", "method": {"name": "r²SCAN", "program": "dft", "known_error": "In our tests on 74 crystals, none a known magnet or with a U, 83 quadrupole couplings lay typically 10% from the measured ones, but small ones can be far off, and in four salts with nearly degenerate d orbitals Fe's Mössbauer splittings were mostly 1.6 to 3 times too large."}, "notes": ["The gradients are for atoms at rest. Vzz is the tensor's principal value of largest size.", "The gradients are those of the magnetic state, whose order, uneven filling of the orbitals or slight distortion can give a site a gradient or an asymmetry that the structure's symmetry forbids. Where it makes a site's atoms differ, the largest is given.", "The remaining notes are on the crystal's structure and ground state.", "Where the moments lie on non-metals, the gap in r²SCAN can be far narrower than a hybrid functional's.", "r²SCAN can choose the wrong magnetic order, or give one to a crystal that really has none."], "structure": {"cell": {"a": 5.133}, "sites": [["Rb", "1a", 0, 0, 0], ["Ba", "1b", 0.5, 0.5, 0.5], ["F", "6f", 0.3087, 0, 0.5]], "relaxed_in": "r²SCAN", "starting_structure": "a calculated one from the Alexandria database"}, "values": {"sites": {"Rb": {"Vzz_1e21_V_per_m2": 0.0}, "Ba": {"Vzz_1e21_V_per_m2": 0.0}, "F": {"Vzz_1e21_V_per_m2": 25.3, "asymmetry": 0.08, "Vzz_axis": "along ⟨100⟩ (towards a neighbouring F)"}}}, "ground_state": {"method": "r²SCAN", "program": "dft", "energy_above_hull_meV_per_atom": 0, "magnetic_order": "antiferromagnetic"}, "notes_on_the_results": {"notes": ["Among the atoms of F, Vzz lies along 3 different directions.", "By Löwdin's projections, F's p orbital along the axis of Vzz holds 1.49 electrons, and the two across it 1.94 each on average. These counts move charge from anions to cations, so they compare only between sites with like neighbours, and to about 0.03 electron. In our tests such counts followed large changes of a gradient, but not always those of about 10%."]}, "run_times": {"this_property": ["r²SCAN single point with electric field gradients (16 atoms, 5×5×5 k-mesh, spin-polarised): 8 s on 16 vCPUs (Intel Xeon).", "r²SCAN single point (16 atoms, 5×5×5 k-mesh, spin-polarised): 10 s on 16 vCPUs (AMD EPYC).", "Together these used 4.8 vCPU-minutes."]}}